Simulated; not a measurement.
{"formula": "Ba4AuSe3", "space_group": "Pm-3m", "property": "magnetocrystalline anisotropy and orbital moments", "method": {"name": "r²SCAN with spin–orbit coupling, by second variation with a local stand-in for r²SCAN's exchange–correlation kernel in the spins' response", "program": "dft", "known_error": "We haven't tested its orbital moments against measurements."}, "notes": ["These values belong to the calculated collinear order, which may well not be the real one, and another order would have others.", "Orbital moments are means over a site's atoms, within atomic spheres, in second variation, and positive where parallel to the atom's spin.", "The finest k-mesh has 128 points, with 161 empty bands and a smearing of 0.1 eV.", "An element's sites are numbered as they come in the structure.", "The remaining notes are on the crystal's structure and ground state.", "r²SCAN+rVV10 can give a metal moments that are too large, or that the real one lacks, and can choose the wrong order."], "structure": {"cell": {"a": 6.616}, "sites": [["Ba", "1a", 0, 0, 0], ["Ba", "3c", 0, 0.5, 0.5], ["Au", "1b", 0.5, 0.5, 0.5], ["Se", "3d", 0.5, 0, 0]], "relaxed_in": "r²SCAN+rVV10", "starting_structure": "a calculated one from the Alexandria database"}, "values": {"anisotropy_constant_MJ_per_m3": null, "orbital_moments_μB": {"spins along a": {"Ba2": 0.008, "Au": -0.079}}}, "ground_state": {"method": "r²SCAN+rVV10", "program": "dft", "energy_above_hull_meV_per_atom": 90, "magnetic_order": "ferromagnetic", "kind_of_order_is_decided_in_this_method": false}, "notes_on_the_results": {"notes": ["Spin–orbit coupling is added to the collinear state by second variation. In r²SCAN the spin moments within atomic spheres are Ba2 0.07, Au 0.13 μB.", "The crystal and its order are cubic, so to second order in the coupling no direction is favoured. The fourth-order constant that is left isn't calculated. In a metal it is usually some hundredths of a MJ/m³, but can be much more where an atom has a large orbital moment."]}, "run_times": {"this_property": ["r²SCAN single point with force-theorem magnetic anisotropy (8 atoms, 128 k-points, spin-polarised): 66 s on 4 vCPUs (Intel Xeon)."]}}